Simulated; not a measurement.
{"formula": "HgCdO2", "space_group": "R-3m", "property": "spin–orbit splittings at the band edges", "method": {"name": "r²SCAN with spin–orbit coupling", "program": "dft", "known_error": "In our tests on 11 semiconductors with no atom heavier than tellurium, r²SCAN's split-off energies were typically 5% under the measured ones (in Carrier and Wei, arXiv:cond-mat/0403409), while its gaps are usually too narrow, and its spin splittings have had only one test against measurement (Sakano et al., arXiv:1205.3005)."}, "notes": ["The bands, and so the gap, were made self-consistent with spin–orbit coupling, with no atom moved.", "The crystal has an inversion, which with time reversal keeps every level twofold, so no band's spins are split.", "The remaining notes are on the crystal's structure and ground state.", "The gap of an oxide of Zn, Cd, In or tetravalent Sn in r²SCAN is often half the real one."], "structure": {"cell": {"a": 3.49, "c": 18.682}, "sites": [["Hg", "3a", 0, 0, 0], ["Cd", "3b", 0, 0, 0.5], ["O", "6c", 0, 0, 0.1057]], "relaxed_in": "r²SCAN", "starting_structure": "a calculated one from the Materials Project"}, "values": {"r²SCAN_gap_without_the_coupling_eV": 0.91, "r²SCAN_gap_with_the_coupling_eV": 0.95, "valence_top_at": "Γ", "conduction_bottom_at": "Γ", "valence_spin_splitting_meV": 0, "valence_spin_splitting_coefficient_α_eV_Å": 0, "conduction_spin_splitting_meV": 0, "conduction_spin_splitting_coefficient_α_eV_Å": 0}, "ground_state": {"method": "r²SCAN", "program": "dft", "energy_above_hull_meV_per_atom": 0, "magnetic_order": "none"}, "notes_on_the_results": {"notes": ["Without the coupling, neither edge is a threefold level that lies clear of the other bands, so no split-off energy is given."]}, "run_times": {"this_property": ["r²SCAN+SOC single point with band energies (4 atoms, 256 k-points, with a search for the band edges over many further k-points): 9 s on 4 vCPUs (AMD EPYC)."]}}